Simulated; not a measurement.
{"formula": "Ba3NbAs3O", "space_group": "Pnma", "property": "lattice thermal conductivity", "of": {"temperature_K": 600}, "method": {"name": "the phonons' Boltzmann equation with three-phonon, four-phonon and isotope scattering, and wave-like tunnelling between branches, on forces from r²SCAN+rVV10", "program": "The DFT code, phono3py 4.13 and FourPhonon 1.3, with our own scripts for the force constants", "known_error": "In our test of r²SCAN near 300 K on 44 crystals that are bonded in three dimensions, it lay typically 13% above single crystals' measured values and 50% above polycrystals', and one in ten was off by a factor of 2."}, "notes": ["The crystal is taken as perfectly ordered, and any mixing of its elements on one kind of site, as in a solid solution, would usually lower the conductivity, and greatly if their masses differ widely.", "The conductivity is a mean over directions, for the perfect lattice as it is at 0 K, whether or not that survives to this temperature.", "The force constants were fitted to the forces in 46 randomly displaced supercells, with Born charges found by perturbation theory with r²SCAN.", "The strongest bonds set the cubic forces' share, which says little of a loosely held atom.", "The carriers' medians are weighted by the heat that each mode carries, and that of the free path needn't be the product of the other two. These medians follow whichever modes still carry the heat, so more scattering can raise them.", "Branches are counted from the lowest at each wavevector.", "The phonons' mesh has 225 wavevectors, and a listed mode's share of the heat is that of all its equivalent wavevectors together. The modes nearest Γ also stand for the longer waves that the mesh misses, so their shares, and those of the lowest frequencies, depend on the mesh.", "Tunnelling between branches is in the conductivity, and is left out of the shares of the heat and of the medians.", "An element's sites are numbered in the order in which the structure lists them.", "Wavevectors q are in the reciprocal axes of the conventional cell.", "The remaining notes are on the crystal's structure and ground state.", "The gap in r²SCAN+rVV10 is typically 20 to 30% too narrow, by our tests."], "structure": {"cell": {"a": 6.746, "b": 11.124, "c": 13.497}, "sites": [["Ba", "4c", 0.2232, 0.25, 0.1265], ["Ba", "8d", 0.2438, 0.5461, 0.3683], ["Nb", "4c", 0.1607, 0.25, 0.5454], ["As", "4c", 0.2241, 0.25, 0.3659], ["As", "8d", 0.2361, 0.5553, 0.117], ["O", "4c", 0.3838, 0.25, 0.9463]], "relaxed_in": "r²SCAN+rVV10", "starting_structure": "a calculated one from the Materials Project"}, "values": {"conductivity_W_per_m_K": 1.1, "conductivity_by_axis_W_per_m_K": {"a": 1.4, "b": 1.1, "c": 0.74}, "isotopically_pure_conductivity_W_per_m_K": 1.1, "conductivity_in_100_nm_grains_W_per_m_K": 0.9, "conductivity_by_axis_within_one_100_nm_grain_W_per_m_K": {"a": 1.2, "b": 0.97, "c": 0.56}, "frequency_below_which_heat_is_carried_in_100_nm_grains_cm-1": {"50%": 40, "90%": 82}, "percent_of_heat_by_the_lowest_three_branches_in_100_nm_grains": 42, "lattice_thermal_diffusivity_mm2_per_s": 0.86, "isochoric_heat_capacity_MJ_per_m3_K": 1.28, "heat_carriers": {"median_free_path_nm": 11, "median_speed_km_per_s": 1.7, "median_lifetime_ps": 5.5, "percent_of_heat_capacity_that_carries_half_the_heat": 1.6}, "frequency_below_which_heat_is_carried_cm-1": {"50%": 33, "90%": 76}, "percent_of_heat_by_frequency_cm-1": {"0 to 10": 13, "10 to 20": 11, "20 to 30": 19, "30 to 40": 15, "40 to 50": 13, "50 to 60": 8, "60 to 70": 6, "70 to 80": 6, "80 to 90": 3, "90 to 100": 2, "over 100": 4}, "percent_of_heat_by_branch": {"1": 22, "2": 18, "3": 9, "4": 11, "5": 6, "6": 3, "7 to 96": 30}, "modes_that_carry_the_most_heat": [{"branch": 2, "at": "q = (0, 0, 1/5)", "equivalent_wavevectors": 2, "frequency_cm-1": 9, "speed_km_per_s": 1.8, "lifetime_ps": 160, "percent_of_heat": 3.2}, {"branch": 2, "at": "q = (1/9, 0, 0)", "equivalent_wavevectors": 2, "frequency_cm-1": 10, "speed_km_per_s": 1.8, "lifetime_ps": 120, "percent_of_heat": 2.9}, {"branch": 2, "at": "q = (0, 1/5, 0)", "equivalent_wavevectors": 2, "frequency_cm-1": 10, "speed_km_per_s": 1.7, "lifetime_ps": 83, "percent_of_heat": 2.0}, {"branch": 1, "at": "q = (0, 1/5, 1/5)", "equivalent_wavevectors": 4, "frequency_cm-1": 13, "speed_km_per_s": 1.6, "lifetime_ps": 54, "percent_of_heat": 1.9}, {"branch": 1, "at": "q = (1/9, 0, 0)", "equivalent_wavevectors": 2, "frequency_cm-1": 8, "speed_km_per_s": 1.5, "lifetime_ps": 110, "percent_of_heat": 1.8}, {"branch": 1, "at": "q = (1/9, 1/5, 0)", "equivalent_wavevectors": 4, "frequency_cm-1": 13, "speed_km_per_s": 1.8, "lifetime_ps": 43, "percent_of_heat": 1.7}, {"branch": 1, "at": "q = (0, 0, 1/5)", "equivalent_wavevectors": 2, "frequency_cm-1": 7, "speed_km_per_s": 1.3, "lifetime_ps": 150, "percent_of_heat": 1.7}, {"branch": 4, "at": "q = (1/9, 0, 1/5)", "equivalent_wavevectors": 4, "frequency_cm-1": 26, "speed_km_per_s": 3.4, "lifetime_ps": 11, "percent_of_heat": 1.6}], "heat_capacity_weighted_anharmonic_linewidth_percent_of_frequency": 3.1, "cubic_forces_at_classical_thermal_displacements_percent_of_harmonic": 25, "four_phonon_percent_of_heat_carrying_phonons_scattering": 10, "tunnelling_percent_of_conductivity": 16}, "ground_state": {"method": "r²SCAN+rVV10", "program": "dft", "energy_above_hull_meV_per_atom": 0, "magnetic_order": "none"}, "notes_on_the_results": {"notes": ["The conductivity would be 12% higher without four-phonon scattering, and 1% lower in the relaxation-time approximation.", "Our own correction for the longest sound waves, which phono3py's mesh samples poorly, gives 10% of the conductivity.", "The grains' walls are taken to scatter every phonon. The conductivity in grains includes 0.17 W/(m K) of tunnelling, which was calculated again with the walls' scattering added to the modes' widths. The values by axis within one grain include tunnelling.", "Tunnelling isn't calculated again for the mean values without four-phonon scattering and with one isotope of each element, but is held at 0.17 W/(m K).", "By the fitted force constants, the lowest optical mode at Γ is 17 cm⁻¹, moving the atoms mostly along b, with 51% of its kinetic energy on Ba (40% on Ba2 and 11% on Ba1), 37% on As (29% on As2) and 11% on Nb; and the lowest mode of the waves that double the cell, at q = (0, 0, 1/2), is 15 cm⁻¹, moving the atoms mostly along b, with 53% of its kinetic energy on Ba (38% on Ba2 and 16% on Ba1), 32% on As (23% on As2) and 12% on Nb. Under 40 cm⁻¹ the fit can be off by tens of cm⁻¹, and can hide a weak instability. A mode can be low because its atoms are heavy, so these shares needn't show which atom is held most loosely.", "A separate calculation of its harmonic spectrum, by frozen waves, found no imaginary mode at its own wavevectors."]}, "run_times": {"this_property": ["Drawing of randomly displaced supercells: 2 s on 4 vCPUs (Intel Xeon).", "r²SCAN+rVV10 single point, 50 runs: from 19 s (128 atoms, 1 k-point) to 3.7 min (160 atoms, 2×2×2 k-mesh) on 16 vCPUs (AMD EPYC), summing to 41 min.", "r²SCAN DFPT permittivity and Born charges with their ground state (32 atoms, 24 k-points, further k-points of its own for the field's response): 79 s on 16 vCPUs (AMD EPYC).", "phono3py and FourPhonon, phonon Boltzmann transport with three-phonon scattering and randomly sampled four-phonon processes, after a fit of force constants to given forces (32 atoms, 225 three-phonon q-points): 5.3 min on 16 vCPUs (AMD EPYC).", "Together these used 13 vCPU-hours."]}}